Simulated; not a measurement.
{"property": "capture of carriers at a defect's level", "host": "monoclinic ZrO₂", "formula": "ZrO2", "space_group": "P2_1/c", "defect": "Fe on a site of Zr", "symbol": "Fe_Zr", "level": "(+2/+1)", "series": ["Capture at the levels of Fe_Zr in monoclinic ZrO₂", "Capture at the (+2/+1) level of Fe_Zr in monoclinic ZrO₂, alone and with a neighbouring defect", "Capture at the (+2/+1) level of defects on a site of Zr in monoclinic ZrO₂", "Capture at the (+2/+1) level of Fe on a cation's site, in several hosts"], "method": "Every value is calculated by DFT, and not measured, in our plane-wave PAW DFT code. Each is under its method's name: the screened hybrid HSE06; DD-r²SCAN, which is r²SCAN with a share of 1/ε∞ = 0.206 of unscreened exact exchange; the middle-range hybrid HISS; or plain r²SCAN, whose gap is too narrow. The cell has 144 sites, on r²SCAN's lattice, with one mean-value k-point and smooth cutoffs centred on 510 eV (HSE06 and HISS) and 540 eV (DD-r²SCAN and r²SCAN). Each charge's start came from a search of many sites, shapes and spins in r²SCAN and HSE06. HSE06 relaxed those starts. To find two states that a downhill path joins, one charge's structure is then given the other charge and relaxed. Each method relaxed both states at those spins, and followed each along the line through the minima, with closed shells kept unpolarised. Lower electronic states were searched for at both minima's structures, and not at the other points. The points take a looser SCF tolerance than the default, which moved a test's energy by under 0.2 meV. Where the carrier leaves its orbital on the defect, the difference of the two curves is extended as a straight line. Levels have Kumagai and Oba's correction (Phys. Rev. B 89, 195205), and count from that method's own band edges. The ions beyond the cell are added, as a second vibration that a point charge displaces, to the relaxation energies, Huang–Rhys factors, light, barriers and cross-sections. Cross-sections follow Alkauskas, Yan and Van de Walle (Phys. Rev. B 90, 075202), on each method's anharmonic curves. All take HSE06's electron–phonon coupling with the bands within 26 meV of the edge, uncorrected for the cell's charge, and a point charge's Sommerfeld factor at HSE06's harmonic mean mass. That analysis is by our own code. There is no spin–orbit coupling, dispersion term, vibrational entropy or narrowing of the gap by vibrations.", "lab_check": {"result": "This kind missed most of the marks that were set before it was compared with measurements. Only its levels passed. The figures are HSE06's, mostly for Si, Ge and GaN, and no gate oxide or silicon nitride was checked.", "levels": "Passed in HSE06 and DD-r²SCAN, and missed in the other two. 55 of 57 were found, and missed by 0.13 eV on average (10% of the gap), and by up to 0.67. DD-r²SCAN's missed by 0.13, HISS's by 0.18 and r²SCAN's by 0.28. Differences within a host missed by 0.14 eV, which is 90% of their mean size, though those over 0.2 eV had the right sign in 93% of pairs. The only three in oxides (Ga₂O₃ and ZnO) were all about 0.4 eV too shallow (34 to 71% of their depth). HSE06's gaps of GaN and AlN are 8% too narrow, and the other hybrids' 5 to 16% too wide. Oxides' gaps may be further off.", "relaxation_energies": "Missed. 20 were too large by 0.17 eV on average (53% of the measured mean), as an offset and not a factor, and the other hybrids' were larger still. In GaN about 0.07 eV of that comes from how the measured ones are defined. Changes within a host were good to 28%, and those over 0.1 eV had the right sign in 96% of pairs. Ten phonon energies were 37% too low, largely as they leave out the ions beyond the cell.", "light": "Missed. All 16 energies were too low, by 0.45 eV on average (17%; DD-r²SCAN's missed by 12% and HISS's by 11%) and by up to 1.3 in ZnO, though changes over 0.2 eV within a host all had the right sign. Ten widths in GaN were within 11% on average, but their order was unreliable.", "cross_sections": "Missed badly. 30 of 44 got a value. The 16 that release under three times their relaxation energy were off by a median factor of 10, and by up to 10⁵. The other 14 were off by a median factor of about 6,000, and by up to 10¹⁰ or more, nearly all too low, as were all 7 at attractive centres.", "barriers": "Missed. The cross-sections' own had a value for only 11, which missed by 0.02 eV on average, or as much as their size. Of the 16 classical barriers on the curves, 8 were under 0.1 eV, and the rest were 0.12 to 2.3 eV. So a high barrier or a small cross-section here doesn't show that the real capture is slow."}, "known_error": "A random sample, of 69 levels of 25 defects, was repeated in HSE06 in a cell about twice as large, at one k-point. In gaps over 2 eV the levels moved by 0.3% of the gap on average, the relaxation energies by 1.5% of their mean and the barriers by 5% of theirs. In narrower gaps those were 1.3%, 7% and 27%, the last mostly in a few cases. Cross-sections typically moved under twofold, but at worst by over 10⁵ (in Ge). By the later, fuller set of those repeats, about one in nine distances between the minima, and one in seven Huang–Rhys factors, moved by 10% or more. Searching 26 crossings in all coordinates changed their barriers by about 20% of their mean, and lowered 5 by over 0.1 eV. In a small cell, VASP's HSE06 repeated 172 sums of the two relaxation energies to 0.3% of their mean in the wider gaps, and to 0.5% in the narrower. In one more it ended in another electronic state, and was 55% higher. A barrier that rests on an extended curve is rough. Searching 47 defects again, with three times the random moves, found a state that was over 0.1 eV lower at 5 of their 154 stable charges (3%), all in oxides.", "definitions": "Q is the mass-weighted distance along the straight line from the higher charge's minimum (x = 0) to the lower's (x = 1). A charge's relaxation energy is its energy at the other's structure above its own minimum. Its phonon energy is from the cell's curvature along Q about that minimum, and its Huang–Rhys factor counts the phonons in its relaxation. A barrier on the curves is the least classical energy at which the two states meet, with the carrier at its band's edge. Tunnelling or a crossing off the line can make a real activation energy far lower, and a repulsive centre's field adds to it. Marcus's is (released − λ)²/4λ, for the mean relaxation energy λ, where the two are within twofold. A capture is inverted if it releases more than the final charge's relaxation energy. Light's energies are vertical ones, between the level and that band's edge. They're given where they lie in the gap and both charges keep the carrier on the defect, and don't show that it glows. A width is at half height, for a Gaussian. It takes one vibration along the line for all those in the cell, and so is narrower than they would give wherever soft and stiff ones both take part. A cross-section is for direct capture by many phonons alone, into one final structure, and is the coefficient over √(3kT/m), with the density-of-states mass. It leaves out capture through excited or hydrogen-like states, other vibrations, Auger capture and light, so a real one can be far larger. The carrier is taken to be in its band, though many oxides trap holes by themselves. A host's atom between the sites, with an empty site beside it, has sometimes just swung aside by about 1 Å, with its bonds whole. A small v is a vacancy.", "notes_with_values_in_HSE06_unless_they_name_another_method": ["In this host HSE06 traps a hole with no defect, about 0.18 eV from its band's edge. So a defect binds one only by as much as its level is deeper than that.", "Some of these results are doubtful; see the notes after them."], "band_gap_eV": {"HSE06": 5.29, "DD-r²SCAN": 6.01, "HISS": 6.14, "r²SCAN": 4.15}, "level_above_valence_band_eV": {"HSE06": 0.41, "DD-r²SCAN": 0.81, "HISS": 0.88, "r²SCAN": -0.16}, "distance_between_the_minima_u½Å": {"HSE06": 2.42, "DD-r²SCAN": 2.47, "HISS": 2.58, "r²SCAN": 2.06}, "longest_move_of_an_atom_Å": {"HSE06": 0.15, "DD-r²SCAN": 0.13, "HISS": 0.14, "r²SCAN": 0.14}, "part_of_each_relaxation_energy_from_ions_beyond_the_cell_eV": 0.27, "states": [{"charge": 2, "net_spin_μB": 6, "structure_in_HSE06": "One Fe lies 0.40 Å from a 7-fold site of Zr, with 6 O at 1.80 to 2.21 Å.", "relaxation_is_a_rough_one_from_an_extended_curve_in": "HSE06, DD-r²SCAN and r²SCAN", "relaxation_energy_eV": {"HSE06": 1.03, "DD-r²SCAN": 1.14, "HISS": 1.29, "r²SCAN": 0.65}, "phonon_energy_meV": {"HSE06": 34, "DD-r²SCAN": 35, "HISS": 36, "r²SCAN": 30}, "Huang_Rhys_factor": {"HSE06": 25.0, "DD-r²SCAN": 28.0, "HISS": 32.0, "r²SCAN": 16.0}}, {"charge": 1, "net_spin_μB": 5, "structure_in_HSE06": "One Fe lies 0.39 Å from a 7-fold site of Zr, with 6 O at 1.80 to 2.22 Å.", "relaxation_energy_eV": {"HSE06": 1.2, "DD-r²SCAN": 1.28, "HISS": 1.39, "r²SCAN": 0.78}, "phonon_energy_meV": {"HSE06": 38, "DD-r²SCAN": 39, "HISS": 39, "r²SCAN": 37}, "Huang_Rhys_factor": {"HSE06": 27.0, "DD-r²SCAN": 29.0, "HISS": 32.0, "r²SCAN": 17.0}}], "electron_capture": {"reaction": "Fe_Zr(+2) + e⁻ → Fe_Zr(+1)", "centre": "attractive", "energy_released_eV": {"HSE06": 4.88, "DD-r²SCAN": 5.2, "HISS": 5.25, "r²SCAN": 4.32}, "barrier_rests_on_an_extended_curve_in": "HSE06, DD-r²SCAN, HISS and r²SCAN", "barrier_on_the_curves_eV": {"HSE06": "over 2.5", "DD-r²SCAN": "over 2.5", "HISS": "over 2.5", "r²SCAN": "over 2.5"}, "Marcus's_barrier_eV": {"HSE06": "over 2.5", "DD-r²SCAN": "over 2.5", "HISS": "over 2.5", "r²SCAN": "over 2.5"}, "emitted_light_eV": {"HSE06": 3.68, "DD-r²SCAN": 3.92, "HISS": 3.87, "r²SCAN": 3.53}, "its_width_at_0_K_eV": {"HSE06": 0.54, "DD-r²SCAN": 0.57, "HISS": 0.6, "r²SCAN": 0.43}, "doubts_on_the_cross_section": "In HSE06 the capture releases over three times its relaxation energy, where one vibration gives far too little, and other routes usually take over. An attractive centre often captures much faster through its hydrogen-like states.", "direct_multiphonon_cross_section_at_300_K_cm²": {"HSE06": "under 1e-24", "DD-r²SCAN": "under 1e-24", "HISS": "under 1e-24", "r²SCAN": "under 1e-24"}, "in_HSE06": {"coupling_eV_per_u½Å": 0.0071, "coupling_taken_at": "Fe_Zr(+2)", "Sommerfeld_factor_at_300_K": 19.0}}, "hole_capture": {"reaction": "Fe_Zr(+1) + h⁺ → Fe_Zr(+2)", "centre": "repulsive", "energy_released_eV": {"HSE06": 0.41, "DD-r²SCAN": 0.81, "HISS": 0.88, "r²SCAN": -0.16}, "barrier_rests_on_an_extended_curve_in": "DD-r²SCAN and r²SCAN", "barrier_on_the_curves_eV": {"DD-r²SCAN": 0.03, "HISS": 0.04}, "Marcus's_barrier_eV": {"HSE06": 0.11, "DD-r²SCAN": 0.03, "HISS": 0.04, "r²SCAN": 0.27}, "absorbed_light_that_frees_the_carrier_eV": {"HSE06": 1.61, "DD-r²SCAN": 2.09, "HISS": 2.27, "r²SCAN": 0.62}, "direct_multiphonon_cross_section_at_300_K_cm²": {"HSE06": 8.1e-19, "DD-r²SCAN": 1.5e-17, "HISS": 1.1e-17, "r²SCAN": 3.9e-22}, "its_range_among_the_hybrids_in_decades": 1.3, "in_HSE06": {"coupling_eV_per_u½Å": 0.023, "coupling_taken_at": "Fe_Zr(+2)", "Sommerfeld_factor_at_300_K": 0.0033, "coefficient_at_300_K_cm³_per_s": 5.2e-12, "cross_section_cm²": {"150 K": 4.3e-20, "450 K": 3.6e-18}, "its_activation_energy_near_300_K_eV": 0.1}}, "agreement_between_methods": {"the_level_lies": {"in the gap's lower half": "HSE06, DD-r²SCAN and HISS", "outside the gap": "r²SCAN"}, "the_lower_barrier_on_the_curves_is": {"the hole's": "HSE06, DD-r²SCAN, HISS and r²SCAN"}, "the_electron's_capture_is": {"inverted": "HSE06, DD-r²SCAN, HISS and r²SCAN"}, "the_hole's_capture_is": {"not inverted": "HSE06, DD-r²SCAN, HISS and r²SCAN"}, "range_of_λ_among_the_hybrids_as_percent_of_its_mean": 19}, "atoms_in_HSE06": {"orbital_that_takes_the_carrier": "By Löwdin's projections at x = 0.5 and one k-point, which can make like atoms differ, it has 61% on O7 (mostly p), 9% on O3 (mostly p) and 7% on O8 (mostly p), and 3% on the half of the atoms that is furthest from the defect.", "bonds_and_near_distances_that_change_most_Å_from_+2_to_+1": ["O3–O7 2.50 → 2.67", "O7–Zr3 2.222 → 2.057", "O3–Zr4 2.730 → 2.569", "O7–Zr1 2.237 → 2.132", "Zr2–O10 2.118 → 2.197", "O7–Zr2 2.151 → 2.072", "Zr1–O9 2.033 → 2.111"], "columns": "atom | place at x = 0, in Å from the defect's middle | move to x = 1, in Å | moments at x = 0 and 1, in μB | Bader charges likewise", "nearest_atoms": ["Fe1 | 0.00 0.00 0.00 | -0.01 0.02 0.02 | 3.54 3.59 | 2.01 2.02", "O1 | -1.57 0.87 0.03 | -0.01 0.02 -0.01 | 0.14 0.13 | -1.15 -1.15", "O2 | -0.70 -0.81 -1.51 | -0.01 0.00 0.01 | 0.01 0.01 | -1.17 -1.17", "O3 | 0.75 0.91 1.54 | -0.04 0.14 0.00 | 0.15 0.04 | -1.23 -1.28", "O4 | 1.45 -1.22 -0.47 | 0.01 0.03 -0.04 | 0.05 0.01 | -1.27 -1.29", "O5 | 1.15 1.41 -0.96 | 0.00 0.00 -0.01 | 0.12 0.11 | -1.34 -1.34", "O6 | -1.05 -1.62 1.08 | -0.07 0.03 -0.02 | 0.92 0.90 | -0.78 -0.79", "O7 | 1.33 -1.43 2.20 | -0.07 -0.04 0.00 | 0.73 0.01 | -0.86 -1.33", "Zr1 | 2.29 -2.83 0.75 | -0.06 0.06 0.07 | 0.01 0.01 | 2.73 2.75", "Zr2 | 1.87 0.26 3.42 | -0.04 -0.10 -0.07 | 0.00 0.01 | 2.73 2.74", "Zr3 | -0.43 -2.46 3.07 | 0.07 0.05 -0.02 | 0.01 0.01 | 2.73 2.72", "Zr4 | -0.46 2.88 2.99 | 0.03 -0.03 -0.02 | 0.00 0.00 | 2.71 2.72", "O8 | 3.00 -3.47 2.65 | 0.07 -0.09 -0.01 | 0.06 0.00 | -1.31 -1.33", "O9 | 3.48 -4.32 0.02 | -0.01 0.03 0.00 | 0.00 0.00 | -1.33 -1.34", "O10 | 2.61 0.93 5.29 | -0.01 -0.03 -0.02 | 0.00 0.00 | -1.34 -1.34"]}, "curves_in_HSE06": {"columns": "x | Q in u½Å | the cell's energy in eV above its own minimum, of Fe_Zr(+2) | of Fe_Zr(+1). Brackets mark a point that the curve leaves out, as one charge's electrons are changing their state there or before it, and a dash one that wasn't obtained.", "points": ["-1.80 | -4.35 | 2.597 | –", "-1.32 | -3.19 | 1.398 | –", "-0.86 | -2.08 | 0.599 | –", "-0.42 | -1.01 | 0.142 | (1.426)", "0.00 | 0.00 | 0.000 | 0.927", "0.25 | 0.60 | 0.050 | 0.537", "0.50 | 1.21 | 0.197 | 0.244", "0.75 | 1.81 | 0.430 | 0.062", "1.00 | 2.42 | (0.592) | 0.000", "1.38 | 3.33 | (0.728) | 0.149", "1.75 | 4.23 | (1.167) | 0.613", "2.12 | 5.13 | (1.941) | 1.415", "2.50 | 6.04 | (3.114) | 2.618"]}, "host_crystal": {"primitive_cell_Å": ["5.1534 0.0000 -0.0098", "0.0000 5.2249 0.0000", "-0.8617 0.0000 5.2606"], "supercell_matrix": [[-1, -2, -1], [1, -2, 1], [-2, 1, 1]], "nearest_image_Å": 12.5, "means_over_directions_in_r²SCAN": {"optical_permittivity": 4.86, "static_permittivity": 20.1, "mean_longitudinal_optical_phonon_meV": 87}, "masses_of_one_band_and_valley_in_HSE06": {"electron": {"density_of_states": 3.1, "harmonic_mean": 1.4}, "hole": {"density_of_states": 3.3, "harmonic_mean": 2.6}}}, "notes_on_the_results": {"notes_with_values_in_HSE06_unless_they_name_another_method": ["In r²SCAN the search's lowest Fe_Zr(+2) had a net spin of 4 μB, but that method's values here are at HSE06's spin.", "In r²SCAN the search's lowest Fe_Zr(+1) had a net spin of 3 μB, but that method's values here are at HSE06's spin.", "In r²SCAN the level lies outside the gap, so one of the two charges would give up its carrier to a band.", "With no defect, this host traps two holes in HSE06 as an O–O bond, and this level is little deeper than that, if at all. "]}, "run_times": ["HSE06 relaxation and search for lower electronic states in our DFT code, 3 runs (144 atoms): 36 to 54 s each on one H100.", "HSE06 in our DFT code: both charges' relaxations, the points of both curves, and the searches for lower electronic states (144 atoms): 284 s on one H100.", "HSE06 relaxation of the perfect supercell, and band edges in the primitive cell, in our DFT code (144 atoms): 16 s on one H200.", "HSE06 electron–phonon couplings with the band edges in our DFT code (144 atoms): 92 s on one H100.", "DD-r²SCAN in our DFT code: both charges' relaxations, the points of both curves, and the searches for lower electronic states (144 atoms): 358 s on one H100.", "DD-r²SCAN relaxation of the perfect supercell, and band edges in the primitive cell, in our DFT code (144 atoms): 24 s on one H200.", "HISS in our DFT code: both charges' relaxations, the points of both curves, and the searches for lower electronic states (144 atoms): 366 s on one H100.", "HISS relaxation of the perfect supercell, and band edges in the primitive cell, in our DFT code (144 atoms): 33 s on one H200.", "r²SCAN in our DFT code: both charges' relaxations, the points of both curves, and the searches for lower electronic states (144 atoms): 1,252 s on 32 vCPUs (AMD EPYC 9755).", "r²SCAN relaxation of the perfect supercell, and band edges in the primitive cell, in our DFT code (144 atoms): 12 s on 32 vCPUs (AMD EPYC)."]}